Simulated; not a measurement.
{"series": "Loss of X from MgClX as a radical, in the gas", "what_changes": "the ligand X", "about": "These values are gathered from the members' own records, and the series may have further members that aren't given here. A pair of members is compared in the methods that have both. The methods disagree on it if two put it in opposite orders, each by more than any stated margin, and it's otherwise too close to tell if one is within that margin. Signs are counted likewise. A percentage is null where the mean size is within the margin. Agreement between methods doesn't show that they're right.", "quantities": [{"quantity": "the reaction's enthalpy at 298 K, in kJ/mol", "methods_and_checks": ["Single points, in Gaussian bases, on PBE0-D3(BJ) structures, with shared vibrational and spin–orbit terms. CCSD(T) is in a triple-zeta basis, with MP2's correction to quadruple zeta. A member may never have been made. The check that follows covers only the members that are marked as within it. On 36 measured main-group bond enthalpies (nearly all to H, halogens or alkyls, and none of them to Ga or In), ωB97M-V is off by a mean of 10 kJ/mol (3.1%), and passes the marks that were set beforehand."], "members": [{"member": "MgHCl (X = H)", "ωB97M-V": 299.3, "PBE0-D3(BJ)": 271.8, "r²SCAN-D4": 277.4, "ωB97M(2)": 281.2, "CCSD(T)": 291.6}, {"member": "MgMeCl (X = Me)", "ωB97M-V": 278.4, "PBE0-D3(BJ)": 254.8, "r²SCAN-D4": 242.9, "ωB97M(2)": 262.5, "CCSD(T)": 267.6}, {"member": "MgEtCl (X = Et)", "ωB97M-V": 244.8, "PBE0-D3(BJ)": 220.7, "r²SCAN-D4": 207.0, "ωB97M(2)": 231.4, "CCSD(T)": 238.4}, {"member": "Mg(nPr)Cl (X = nPr, propyl)", "ωB97M-V": 251.2, "PBE0-D3(BJ)": 227.7, "r²SCAN-D4": 214.5, "ωB97M(2)": 237.8, "CCSD(T)": 245.3}, {"member": "Mg(iPr)Cl (X = iPr, isopropyl)", "ωB97M-V": 220.4, "PBE0-D3(BJ)": 195.6, "r²SCAN-D4": 181.1, "ωB97M(2)": 209.3, "CCSD(T)": 217.9}, {"member": "Mg(iBu)Cl (X = iBu, isobutyl)", "ωB97M-V": 259.2, "PBE0-D3(BJ)": 235.8, "r²SCAN-D4": 222.9, "ωB97M(2)": 245.6, "CCSD(T)": 253.0}, {"member": "Mg(tBu)Cl (X = tBu, tert-butyl)", "ωB97M-V": 207.0, "PBE0-D3(BJ)": 180.7, "r²SCAN-D4": 166.0, "ωB97M(2)": 197.7, "CCSD(T)": 207.2}, {"member": "Mg(CF3)Cl (X = CF3, trifluoromethyl)", "ωB97M-V": 282.0, "PBE0-D3(BJ)": 246.3, "r²SCAN-D4": 240.4, "ωB97M(2)": 261.6, "CCSD(T)": 269.7}, {"member": "Mg(vinyl)Cl (X = vinyl, vinyl)", "ωB97M-V": 305.2, "PBE0-D3(BJ)": 280.3, "r²SCAN-D4": 268.3, "ωB97M(2)": 291.3, "CCSD(T)": 298.0}, {"member": "MgPhCl (X = Ph)", "ωB97M-V": 310.6, "PBE0-D3(BJ)": 284.7, "r²SCAN-D4": 270.7, "ωB97M(2)": 298.4, "CCSD(T)": 304.5}, {"member": "Mg(SiH3)Cl (X = SiH3, silyl)", "ωB97M-V": 256.3, "PBE0-D3(BJ)": 238.9, "r²SCAN-D4": 227.9, "ωB97M(2)": 238.6, "CCSD(T)": 248.4}, {"member": "Mg(SiMe3)Cl (X = SiMe3, trimethylsilyl)", "ωB97M-V": 245.6, "PBE0-D3(BJ)": 224.4, "r²SCAN-D4": 211.8, "ωB97M(2)": 228.2, "CCSD(T)": 239.7}, {"member": "MgFCl (X = F)", "ωB97M-V": 580.6, "PBE0-D3(BJ)": 553.6, "r²SCAN-D4": 567.2, "ωB97M(2)": 561.9, "CCSD(T)": 579.9}, {"member": "MgClBr (X = Br)", "ωB97M-V": 397.9, "PBE0-D3(BJ)": 388.9, "r²SCAN-D4": 396.4, "ωB97M(2)": 389.1, "CCSD(T)": 397.9}, {"member": "MgClI (X = I)", "ωB97M-V": 324.1, "PBE0-D3(BJ)": 319.1, "r²SCAN-D4": 321.0, "ωB97M(2)": 318.4, "CCSD(T)": 325.5}, {"member": "MgCl(NCO) (X = NCO, isocyanato)", "ωB97M-V": 460.4, "PBE0-D3(BJ)": 442.4, "r²SCAN-D4": 440.6, "ωB97M(2)": 448.5, "CCSD(T)": 458.2}, {"member": "MgCl(NH2) (X = NH2, amido)", "ωB97M-V": 354.2, "PBE0-D3(BJ)": 327.8, "r²SCAN-D4": 324.8, "ωB97M(2)": 339.2, "CCSD(T)": 347.6}, {"member": "MgCl(NHMe) (X = NHMe, methylamido)", "ωB97M-V": 310.2, "PBE0-D3(BJ)": 284.2, "r²SCAN-D4": 278.3, "ωB97M(2)": 297.7, "CCSD(T)": 309.4}, {"member": "MgCl(NHtBu) (X = NHtBu, tert-butylamido)", "ωB97M-V": 327.2, "PBE0-D3(BJ)": 302.3, "r²SCAN-D4": 297.6, "ωB97M(2)": 314.8, "CCSD(T)": 327.4}, {"member": "MgCl(NMe2) (X = NMe2, dimethylamido)", "ωB97M-V": 281.0, "PBE0-D3(BJ)": 256.3, "r²SCAN-D4": 248.8, "ωB97M(2)": 270.3, "CCSD(T)": 283.7}, {"member": "MgCl(NEtMe) (X = NEtMe, ethylmethylamido)", "ωB97M-V": 291.1, "PBE0-D3(BJ)": 267.9, "r²SCAN-D4": 261.6, "ωB97M(2)": 280.1, "CCSD(T)": 294.0}, {"member": "MgCl(NEt2) (X = NEt2, diethylamido)", "ωB97M-V": 297.1, "PBE0-D3(BJ)": 274.5, "r²SCAN-D4": 267.8, "ωB97M(2)": 286.3, "CCSD(T)": 300.5}, {"member": "MgCl(NiPr2) (X = NiPr2, diisopropylamido)", "ωB97M-V": 303.6, "PBE0-D3(BJ)": 281.0, "r²SCAN-D4": 273.5, "ωB97M(2)": 292.1, "CCSD(T)": 306.1}, {"member": "MgCl(hmds) (X = hmds, bis(trimethylsilyl)amido)", "ωB97M-V": 400.7, "PBE0-D3(BJ)": 379.1, "r²SCAN-D4": 372.5, "ωB97M(2)": 389.9, "CCSD(T)": 406.5}, {"member": "MgCl(OH) (X = OH, hydroxo)", "ωB97M-V": 453.9, "PBE0-D3(BJ)": 426.3, "r²SCAN-D4": 432.9, "ωB97M(2)": 438.7, "CCSD(T)": 453.1}, {"member": "MgCl(OMe) (X = OMe, methoxo)", "ωB97M-V": 390.3, "PBE0-D3(BJ)": 361.3, "r²SCAN-D4": 363.1, "ωB97M(2)": 378.5, "CCSD(T)": 398.2}, {"member": "MgCl(OEt) (X = OEt, ethoxo)", "ωB97M-V": 390.8, "PBE0-D3(BJ)": 361.8, "r²SCAN-D4": 363.6, "ωB97M(2)": 380.0, "CCSD(T)": 400.9}, {"member": "MgCl(OiPr) (X = OiPr, isopropoxo)", "ωB97M-V": 399.5, "PBE0-D3(BJ)": 370.8, "r²SCAN-D4": 372.3, "ωB97M(2)": 387.7, "CCSD(T)": 408.0}, {"member": "MgCl(OtBu) (X = OtBu, tert-butoxo)", "ωB97M-V": 401.1, "PBE0-D3(BJ)": 372.2, "r²SCAN-D4": 373.7, "ωB97M(2)": 389.6, "CCSD(T)": 410.3}, {"member": "MgCl(OSiMe3) (X = OSiMe3, trimethylsiloxo)", "ωB97M-V": 479.4, "PBE0-D3(BJ)": 450.4, "r²SCAN-D4": 451.7, "ωB97M(2)": 468.9, "CCSD(T)": 489.6}, {"member": "MgCl(SH) (X = SH, sulfanyl)", "ωB97M-V": 351.9, "PBE0-D3(BJ)": 334.3, "r²SCAN-D4": 334.8, "ωB97M(2)": 334.0, "CCSD(T)": 343.0}, {"member": "MgCl(SMe) (X = SMe, methanethiolato)", "ωB97M-V": 311.8, "PBE0-D3(BJ)": 293.6, "r²SCAN-D4": 291.9, "ωB97M(2)": 295.7, "CCSD(T)": 306.4}], "agreement": {"margin": 4.0, "all methods": {"on_each_member's_sign": {"agree": 32, "disagree": 0}, "on_each_pair's_order": {"agree": 459, "disagree": 8, "too_close_to_tell": 29}}, "PBE0-D3(BJ) against ωB97M-V": {"on_each_member's_sign": {"agree": 32, "disagree": 0}, "on_each_pair's_order": {"agree": 472, "disagree": 0, "too_close_to_tell": 24}, "mean_difference": -23.7, "mean_absolute_difference_as_percent_of_the_mean_size": 7.1, "mean_absolute_difference_in_changes_between_members_as_percent_of_their_mean_size": 6.6}, "r²SCAN-D4 against ωB97M-V": {"on_each_member's_sign": {"agree": 32, "disagree": 0}, "on_each_pair's_order": {"agree": 467, "disagree": 2, "too_close_to_tell": 27}, "mean_difference": -28.2, "mean_absolute_difference_as_percent_of_the_mean_size": 8.5, "mean_absolute_difference_in_changes_between_members_as_percent_of_their_mean_size": 11.5}, "ωB97M(2) against ωB97M-V": {"on_each_member's_sign": {"agree": 32, "disagree": 0}, "on_each_pair's_order": {"agree": 474, "disagree": 0, "too_close_to_tell": 22}, "mean_difference": -13.2, "mean_absolute_difference_as_percent_of_the_mean_size": 4.0, "mean_absolute_difference_in_changes_between_members_as_percent_of_their_mean_size": 4.0}, "CCSD(T) against ωB97M-V": {"on_each_member's_sign": {"agree": 32, "disagree": 0}, "on_each_pair's_order": {"agree": 467, "disagree": 0, "too_close_to_tell": 29}, "mean_difference": -1.23, "mean_absolute_difference_as_percent_of_the_mean_size": 1.6, "mean_absolute_difference_in_changes_between_members_as_percent_of_their_mean_size": 7.9}}}, {"quantity": "the length of the bond that breaks, in Å", "methods_and_checks": ["Relaxed in PBE0-D3(BJ), in the DFT code. On 33 measured gas-phase bond lengths, PBE0-D3(BJ) is off by a mean of 0.009 Å (0.5%), and passes the marks that were set beforehand."], "members": [{"member": "MgHCl (X = H)", "PBE0-D3(BJ)": 1.685}, {"member": "MgMeCl (X = Me)", "PBE0-D3(BJ)": 2.066}, {"member": "MgEtCl (X = Et)", "PBE0-D3(BJ)": 2.083}, {"member": "Mg(nPr)Cl (X = nPr, propyl)", "PBE0-D3(BJ)": 2.086}, {"member": "Mg(iPr)Cl (X = iPr, isopropyl)", "PBE0-D3(BJ)": 2.099}, {"member": "Mg(iBu)Cl (X = iBu, isobutyl)", "PBE0-D3(BJ)": 2.088}, {"member": "Mg(tBu)Cl (X = tBu, tert-butyl)", "PBE0-D3(BJ)": 2.111}, {"member": "Mg(CF3)Cl (X = CF3, trifluoromethyl)", "PBE0-D3(BJ)": 2.133}, {"member": "Mg(vinyl)Cl (X = vinyl, vinyl)", "PBE0-D3(BJ)": 2.055}, {"member": "MgPhCl (X = Ph)", "PBE0-D3(BJ)": 2.062}, {"member": "Mg(SiH3)Cl (X = SiH3, silyl)", "PBE0-D3(BJ)": 2.554}, {"member": "Mg(SiMe3)Cl (X = SiMe3, trimethylsilyl)", "PBE0-D3(BJ)": 2.585}, {"member": "MgFCl (X = F)", "PBE0-D3(BJ)": 1.746}, {"member": "MgClBr (X = Br)", "PBE0-D3(BJ)": 2.312}, {"member": "MgClI (X = I)", "PBE0-D3(BJ)": 2.524}, {"member": "MgCl(NCO) (X = NCO, isocyanato)", "PBE0-D3(BJ)": 1.861}, {"member": "MgCl(NH2) (X = NH2, amido)", "PBE0-D3(BJ)": 1.874}, {"member": "MgCl(NHMe) (X = NHMe, methylamido)", "PBE0-D3(BJ)": 1.878}, {"member": "MgCl(NHtBu) (X = NHtBu, tert-butylamido)", "PBE0-D3(BJ)": 1.884}, {"member": "MgCl(NMe2) (X = NMe2, dimethylamido)", "PBE0-D3(BJ)": 1.882}, {"member": "MgCl(NEtMe) (X = NEtMe, ethylmethylamido)", "PBE0-D3(BJ)": 1.89}, {"member": "MgCl(NEt2) (X = NEt2, diethylamido)", "PBE0-D3(BJ)": 1.894}, {"member": "MgCl(NiPr2) (X = NiPr2, diisopropylamido)", "PBE0-D3(BJ)": 1.897}, {"member": "MgCl(hmds) (X = hmds, bis(trimethylsilyl)amido)", "PBE0-D3(BJ)": 1.913}, {"member": "MgCl(OH) (X = OH, hydroxo)", "PBE0-D3(BJ)": 1.761}, {"member": "MgCl(OMe) (X = OMe, methoxo)", "PBE0-D3(BJ)": 1.749}, {"member": "MgCl(OEt) (X = OEt, ethoxo)", "PBE0-D3(BJ)": 1.751}, {"member": "MgCl(OiPr) (X = OiPr, isopropoxo)", "PBE0-D3(BJ)": 1.752}, {"member": "MgCl(OtBu) (X = OtBu, tert-butoxo)", "PBE0-D3(BJ)": 1.751}, {"member": "MgCl(OSiMe3) (X = OSiMe3, trimethylsiloxo)", "PBE0-D3(BJ)": 1.775}, {"member": "MgCl(SH) (X = SH, sulfanyl)", "PBE0-D3(BJ)": 2.276}, {"member": "MgCl(SMe) (X = SMe, methanethiolato)", "PBE0-D3(BJ)": 2.275}]}]}